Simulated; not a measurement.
{"formula": "Tm2Cu2In", "space_group": "P4/mbm", "property": "surface energy and work function", "of": {"face": "(1 1 0)", "terminations": ["Tm, with 2 In at 0.83 Å beneath it as cut", "Cu, with Tm2Cu2 at 1.27 Å beneath it as cut"]}, "method": {"name": "r²SCAN on a slab", "program": "our DFT code", "known_error": "In our r²SCAN tests, work functions were 0.2 eV too low on average and up to 0.7 (37 faces of 16 crystals), and five elements' mean surface energies within 21% of measurement; compounds' are untested."}, "notes": ["The surface stress is rough: in our test on one face of a metal, it went from 0.8 to 1.9 N/m with the mesh and the thickness.", "The cut breaks 15.7 Tm–Cu (2.84 to 2.85 Å), 10.5 Cu–In (2.94 Å), 10.5 Tm–In (3.30 Å) and 2.6 Tm–Tm (3.58 Å) bonds per nm², for the two new faces together.", "The slab's two sides differ, so its energy and stress are their means, and any pair of numbers is in the order of the terminations.", "The slab is bare and stoichiometric. A learned potential (PET-OMat) chose its cut and starting positions, from which r²SCAN relaxed it, with its middle held. A reconstruction may have been missed, and no other thickness was tried.", "The remaining notes are on the crystal's structure and ground state.", "Tm is calculated as trivalent, with its 4f electrons held in the core, so their moment and levels are left out. Its PAW file is pslibrary's, regenerated with an added f projector that was set by agreement with VASP."], "values": {"mean_surface_energy_J_per_m2": 1.43, "work_function_eV": [3.68, 4.22], "mean_tensile_surface_stress_averaged_over_directions_N_per_m": 1.0, "outer_atoms_move_out_from_slab_middle_A": [{"Tm": -0.21}, {"Cu": -0.13}]}, "structure": {"cell": {"a": 7.397, "c": 3.656}, "sites": [["Tm", "4g", 0.1709, 0.6709, 0], ["Cu", "4h", 0.3791, 0.8791, 0.5], ["In", "2b", 0, 0, 0.5]], "relaxed_in": "r²SCAN", "starting_structure": "a calculated one from the Materials Project", "slab": {"atoms": 30, "thickness_A": 15.7, "surface_cell": {"a": 3.66, "b": 10.46, "gamma": 90.0}}}, "ground_state": {"method": "r²SCAN", "program": "our DFT code", "energy_above_hull_meV_per_atom": 0, "magnetic_order_without_4f_moments": "none"}, "notes_on_the_results": {"notes": ["Another cut of this face gives 1.45 J/m², as the mean of its two sides.", "Another cut of this face gives 1.44 J/m²."]}, "run_times": {"this_property": ["The learned potential PET-OMat, first guess at the structure, which DFT may not use (10 atoms): 8 s on 4 vCPUs (Intel Xeon).", "The learned potential PET-OMat, screening and relaxations of candidate slabs, 3 runs (at most 112 atoms): from 38 s (1 face) to 3.9 min (10 faces) on 16 vCPUs (Intel Xeon), summing to 5.4 min.", "Our DFT code, r²SCAN relaxation in a fixed cell, 5 runs (cell with vacuum): from 31 s (20 atoms, 50 k-points, 4 steps) to 4.2 min (60 atoms, 20 k-points, 6 steps) on 16 vCPUs (AMD EPYC), summing to 8.2 min.", "Our DFT code, r²SCAN single point, 9 runs: from 17 s (10 atoms, 1,080 k-points) to 3.8 min (60 atoms, 45 k-points, cell with vacuum) on 16 vCPUs (AMD EPYC), summing to 10 min.", "Together these used 6.3 vCPU-hours.", "These runs were for 5 cuts of its faces together."]}}